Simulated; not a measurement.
{"material": "amorphous La₀.₆Zr₀.₄O₁.₇ on GaN", "family": "amorphous insulators on GaN and silicon carbide", "design": {"channel": "GaN", "host": "La", "guest": "Zr", "share": 0.4, "nitrogen": 0}, "what": "one cell of amorphous La₀.₆Zr₀.₄O₁.₇", "formula": "La22Zr15O63", "method": "Quenched from the melt with the learned potential PET-MAD, which also gave the vibrations, and relaxed with its cell in r²SCAN (our DFT code). The gap with vibrations is from one snapshot, so its difference from the gap at rest is noisy. A gap is at Γ. It passes over one filled level for every 20 anions, and up to as many empty ones that are spread over fewer than ten atoms. The optical permittivity is from r²SCAN in VASP.", "check_against_measurements": {"summary": "Barriers for holes were compared with 18 photoemission values from three groups, mostly of simple oxides on GaN. A change of insulator within one group's values was 0.63 eV off, against 1.03 eV for predicting no change, but among the metal oxides alone it was hardly better than predicting no change. Barriers for electrons failed the same check (1.6 eV off, no better than no change), and oxynitrides, the interface's own dipole and the other properties are unchecked.", "properties": {"barrier for holes": {"bar": "missed, with an error in a change of 0.63 eV, where 0.5 was allowed and predicting no change gives 1.03", "least_change_taken_as_resolved": "0.65 eV"}}, "failed": {"barrier for electrons": "an error in a change of 1.63 eV, against a bar of 0.50 and 1.60 for predicting no change"}}, "known_limit": "Against 12 measured cases on GaN and SiC, ten of this method's conduction edges were within about 0.8 eV, as often high as low. MgO's was about 3 eV too low, and that of an oxide of Al and Ti 1.5 eV too high. So a change in the barrier for electrons between insulators was no better than predicting none.", "caveats": ["By our own rule, a cell is partly crystallised if its cations' strongest Bragg peak is over half a perfect crystal's. Glassy ones have 0.15 to 0.4 of it, and some lie between.", "The hybrid's gaps of these glasses can miss those of real films by about 2 eV either way. Silica's is 9.9 eV against a measured 8.9 (Afanas'ev and Stesmans, 2000), and MgO's barriers on GaN are 2.3 eV for holes and 0.1 for electrons, against a measured 1.2 and 2.8 (Supardan and colleagues, 2019)."], "quench_ps": 13.8, "partly_crystallised": false, "density_g_cm3": 5.748, "optical_permittivity_zz": 4.3, "gap_ev": {"r2scan": 4.067, "hse06": 5.079, "dielectric_dependent_pbe0": 5.671, "dielectric_dependent_pbe0_with_vibrations": 5.541}, "cations": {"La": {"anions_around": 6.773, "median_bond_angstrom": 2.468}, "Zr": {"anions_around": 6.067, "median_bond_angstrom": 2.105}}, "largest_force_left_ev_angstrom": 0.062, "structure_from_learned_potential": {"lattice_angstrom": [[11.632, 0.0, 0.0], [0.0, 11.632, 0.0], [0.0, 0.0, 11.632]], "sites_fractional": [["La", 0.744, 0.4004, 0.1289], ["La", 0.7385, 0.9549, 0.3642], ["La", 0.1216, 0.9663, 0.3315], ["Zr", 0.2673, 0.8583, 0.104], ["Zr", 0.5631, 0.2912, 0.8678], ["O", 0.251, 0.0282, 0.4793], ["O", 0.5627, 0.3257, 0.1392], ["La", 0.2421, 0.8828, 0.6241], ["O", 0.8134, 0.5392, 0.8012], ["O", 0.1344, 0.1982, 0.3378], ["O", 0.3122, 0.8917, 0.2764], ["O", 0.7996, 0.4956, 0.4879], ["O", 0.2787, 0.6772, 0.1591], ["La", 0.1081, 0.0098, 0.9096], ["O", 0.7418, 0.9627, 0.9827], ["O", 0.5806, 0.1414, 0.9758], ["O", 0.6324, 0.2022, 0.329], ["O", 0.561, 0.0942, 0.5438], ["Zr", 0.1126, 0.6327, 0.183], ["O", 0.2519, 0.7476, 0.4878], ["Zr", 0.7396, 0.3448, 0.4297], ["O", 0.6523, 0.946, 0.7438], ["La", 0.2984, 0.1899, 0.0703], ["O", 0.9486, 0.0865, 0.0177], ["La", 0.6823, 0.6339, 0.3468], ["O", 0.9182, 0.0115, 0.2663], ["Zr", 0.7968, 0.8766, 0.8261], ["La", 0.4698, 0.9952, 0.8579], ["O", 0.4344, 0.1599, 0.218], ["O", 0.0316, 0.1355, 0.5689], ["O", 0.4152, 0.8475, 0.7256], ["O", 0.1476, 0.3648, 0.5398], ["O", 0.5227, 0.8612, 0.4231], ["O", 0.8546, 0.0482, 0.7776], ["O", 0.0598, 0.4538, 0.8225], ["Zr", 0.5996, 0.1441, 0.1543], ["La", 0.3363, 0.6885, 0.8474], ["O", 0.5389, 0.6368, 0.4835], ["O", 0.1346, 0.4535, 0.1591], ["O", 0.5404, 0.1574, 0.7476], ["La", 0.9288, 0.7041, 0.5024], ["O", 0.2737, 0.5197, 0.9391], ["O", 0.1812, 0.0157, 0.1167], ["O", 0.8518, 0.3246, 0.299], ["O", 0.0814, 0.8077, 0.1946], ["La", 0.909, 0.8771, 0.1099], ["La", 0.3845, 0.7065, 0.3511], ["Zr", 0.4935, 0.3217, 0.3172], ["O", 0.3623, 0.3946, 0.2296], ["O", 0.5482, 0.3638, 0.4975], ["La", 0.898, 0.414, 0.6859], ["O", 0.5382, 0.6507, 0.2067], ["O", 0.604, 0.982, 0.2125], ["La", 0.4324, 0.0294, 0.3733], ["O", 0.1574, 0.2838, 0.9705], ["O", 0.3018, 0.2076, 0.6558], ["O", 0.7512, 0.7801, 0.4711], ["O", 0.0206, 0.8859, 0.4945], ["O", 0.7652, 0.1961, 0.1094], ["Zr", 0.4755, 0.5097, 0.5853], ["Zr", 0.1834, 0.1933, 0.5195], ["Zr", 0.4646, 0.2308, 0.5953], ["O", 0.374, 0.237, 0.4351], ["O", 0.1743, 0.7122, 0.7237], ["O", 0.8836, 0.8137, 0.6879], ["O", 0.3016, 0.0798, 0.9057], ["La", 0.1987, 0.4017, 0.3406], ["Zr", 0.7948, 0.1233, 0.9496], ["La", 0.2661, 0.3666, 0.8025], ["Zr", 0.6545, 0.5902, 0.8502], ["O", 0.6398, 0.4395, 0.3107], ["O", 0.9489, 0.8536, 0.9161], ["O", 0.3382, 0.5362, 0.6934], ["O", 0.0922, 0.5935, 0.3512], ["O", 0.198, 0.8212, 0.9495], ["O", 0.923, 0.3523, 0.0491], ["O", 0.4917, 0.3684, 0.7172], ["O", 0.0926, 0.9632, 0.7235], ["O", 0.0164, 0.6074, 0.0343], ["La", 0.5839, 0.807, 0.6015], ["La", 0.0091, 0.6751, 0.8274], ["La", 0.6002, 0.7979, 0.0847], ["Zr", 0.9565, 0.9887, 0.6197], ["O", 0.5691, 0.6176, 0.7059], ["O", 0.763, 0.2626, 0.5855], ["O", 0.4239, 0.8821, 0.0313], ["O", 0.3498, 0.5123, 0.4572], ["O", 0.513, 0.6465, 0.953], ["O", 0.6299, 0.4401, 0.9422], ["La", 0.1844, 0.5763, 0.571], ["La", 0.966, 0.1992, 0.1958], ["O", 0.7646, 0.7868, 0.2182], ["La", 0.4295, 0.4978, 0.0685], ["O", 0.7377, 0.2369, 0.8265], ["Zr", 0.7054, 0.1153, 0.6689], ["Zr", 0.0636, 0.4304, 0.9973], ["O", 0.4082, 0.3179, 0.9427], ["O", 0.7216, 0.7399, 0.9093], ["O", 0.7942, 0.0214, 0.5504], ["O", 0.987, 0.5822, 0.6348]]}, "structure_after_r2scan": {"lattice_angstrom": [[11.718, -0.416, 0.174], [-0.416, 11.56, -0.02], [0.174, -0.02, 11.603]], "sites_fractional": [["La", 0.7569, 0.4061, 0.1128], ["La", 0.7451, 0.0174, 0.3884], ["La", 0.1181, 0.9588, 0.3328], ["Zr", 0.2564, 0.8532, 0.0994], ["Zr", 0.5626, 0.2941, 0.8668], ["O", 0.2484, 0.0149, 0.471], ["O", 0.5805, 0.3179, 0.1262], ["La", 0.2482, 0.8684, 0.6217], ["O", 0.8179, 0.5785, 0.8327], ["O", 0.1333, 0.1825, 0.3493], ["O", 0.3039, 0.8796, 0.2706], ["O", 0.7935, 0.5437, 0.4561], ["O", 0.2668, 0.6668, 0.1382], ["La", 0.1125, 0.0212, 0.9076], ["O", 0.7285, 0.0079, 0.9862], ["O", 0.5352, 0.1472, 0.9784], ["O", 0.6393, 0.196, 0.3176], ["O", 0.5973, 0.0978, 0.5367], ["Zr", 0.1052, 0.6146, 0.176], ["O", 0.2076, 0.7297, 0.497], ["Zr", 0.7501, 0.3791, 0.4284], ["O", 0.6598, 0.9669, 0.7381], ["La", 0.3234, 0.1831, 0.0601], ["O", 0.9655, 0.0929, 0.0348], ["La", 0.667, 0.6507, 0.3331], ["O", 0.9182, 0.0234, 0.2773], ["Zr", 0.7838, 0.905, 0.8433], ["La", 0.473, 0.9935, 0.8496], ["O", 0.4484, 0.1436, 0.207], ["O", 0.0852, 0.1239, 0.6341], ["O", 0.4116, 0.8336, 0.7372], ["O", 0.1733, 0.3468, 0.541], ["O", 0.4345, 0.8587, 0.4841], ["O", 0.8768, 0.0683, 0.7915], ["O", 0.079, 0.4308, 0.7961], ["Zr", 0.612, 0.1279, 0.135], ["La", 0.3214, 0.6828, 0.8614], ["O", 0.5257, 0.6489, 0.479], ["O", 0.1002, 0.4055, 0.1587], ["O", 0.5507, 0.164, 0.7412], ["La", 0.8947, 0.7159, 0.5325], ["O", 0.2535, 0.4966, 0.9506], ["O", 0.1853, 0.0094, 0.1139], ["O", 0.8621, 0.3381, 0.3044], ["O", 0.0642, 0.7834, 0.2003], ["La", 0.9019, 0.8806, 0.1269], ["La", 0.351, 0.6959, 0.3631], ["Zr", 0.513, 0.3096, 0.3015], ["O", 0.3713, 0.3692, 0.2234], ["O", 0.5584, 0.3753, 0.4832], ["La", 0.8856, 0.4173, 0.7483], ["O", 0.5078, 0.6561, 0.2104], ["O", 0.6097, 0.9729, 0.2214], ["La", 0.4322, 0.0174, 0.3676], ["O", 0.1624, 0.2577, 0.9555], ["O", 0.331, 0.1931, 0.6486], ["O", 0.7286, 0.8188, 0.4529], ["O", 0.0072, 0.8942, 0.4987], ["O", 0.7746, 0.2066, 0.1093], ["Zr", 0.4716, 0.5121, 0.5817], ["Zr", 0.2073, 0.1801, 0.5243], ["Zr", 0.4921, 0.231, 0.5852], ["O", 0.3973, 0.2185, 0.4299], ["O", 0.1791, 0.697, 0.7366], ["O", 0.8597, 0.8325, 0.6978], ["O", 0.3052, 0.0743, 0.8896], ["La", 0.2103, 0.3899, 0.3405], ["Zr", 0.8415, 0.1606, 0.9494], ["La", 0.2756, 0.3429, 0.7863], ["Zr", 0.6492, 0.6044, 0.8486], ["O", 0.6537, 0.4455, 0.2917], ["O", 0.925, 0.8639, 0.9332], ["O", 0.3413, 0.5309, 0.6993], ["O", 0.1329, 0.5677, 0.3367], ["O", 0.1727, 0.8113, 0.9541], ["O", 0.916, 0.3333, 0.968], ["O", 0.498, 0.3689, 0.7077], ["O", 0.0816, 0.9121, 0.7414], ["O", 0.0222, 0.5775, 0.0236], ["La", 0.5748, 0.8117, 0.6028], ["La", 0.0084, 0.7078, 0.8389], ["La", 0.5816, 0.8003, 0.0858], ["Zr", 0.9692, 0.9889, 0.6382], ["O", 0.588, 0.6169, 0.693], ["O", 0.767, 0.2983, 0.5882], ["O", 0.4094, 0.8732, 0.017], ["O", 0.3439, 0.5072, 0.4631], ["O", 0.5031, 0.6361, 0.9498], ["O", 0.6392, 0.4449, 0.9309], ["La", 0.1648, 0.5529, 0.5938], ["La", 0.9813, 0.2126, 0.2083], ["O", 0.7545, 0.7492, 0.1712], ["La", 0.4208, 0.4984, 0.0724], ["O", 0.7412, 0.2446, 0.8259], ["Zr", 0.7217, 0.1337, 0.6748], ["Zr", 0.0876, 0.4145, 0.9769], ["O", 0.4101, 0.3312, 0.9351], ["O", 0.6825, 0.7713, 0.9018], ["O", 0.8316, 0.0621, 0.5611], ["O", 0.9704, 0.585, 0.6445]]}, "run_times": ["r²SCAN and HSE06 on the channel's crystal in our DFT code (4 atoms): 11 s on 16 vCPUs (Intel Xeon).", "melt, quench and vibrations of the glass with PET-MAD, 6 runs (100 atoms): 2,197 to 2,716 s each on 4 vCPUs (AMD EPYC).", "r²SCAN relaxation of the glass in our DFT code, 6 runs (100 atoms): 167 to 1,066 s each on 16 vCPUs (AMD EPYC, Intel Xeon).", "levels of the glass in our DFT code, once with HSE06 and twice with dielectric-dependent PBE0, 6 runs (100 atoms): 274 to 711 s each on 16 vCPUs (AMD EPYC, Intel Xeon).", "melt and quench of the insulator on the channel with PET-MAD, 10 runs (277 atoms): 741 to 1,752 s each on 16 vCPUs (AMD EPYC, Intel Xeon).", "r²SCAN relaxation of the stack in our DFT code, 10 runs (367 atoms): 676 to 1,892 s each on 16 vCPUs (Intel Xeon)."]}